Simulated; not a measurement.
{"step": "H2O* + I* → HI* + OH*", "face": "CoSi₂(110)", "about": "Part of a network of reactions for the thermal atomic layer deposition of CoSi2 on itself. The slab was cut from the crystal at rev-vdW-DF2's lattice (a = 5.349 Å), and is 7.6 Å thick, with its lowest 60% of atoms held and Co and Si outermost. In rev-vdW-DF2 its surface energy is 16% above that of the lowest face that was tried, (111), at chemical potentials midway between those of the film's equilibria with its two neighbouring solids. In rev-vdW-DF2's tests of this slab with Cl, CO and an adatom, a finer k-mesh than the energies' moved an energy of adsorption by up to 0.03 eV (1.8%), a wider cell (where the site was the same) by 0.02 eV (1.3%), and more held layers by 0.03 eV (1.8%), where the percentages are of those energies' mean size.", "method": "Plane-wave PAW DFT in our DFT code. rev-vdW-DF2 made the structures and vibrations, from starts that learned potentials proposed, and r²SCAN+rVV10, optB88-vdW and RPBE are single points on those structures. optB88-vdW is close kin to rev-vdW-DF2, so their agreement shows little, and RPBE has no dispersion, so it binds large fragments too weakly. A star marks what is adsorbed. Each fragment is alone in its cell on a clean face, where a film that grows is crowded and rough. Energies are electronic, with no zero-point energy unless they say so. The slab is Co30Si60, with its lowest 54 atoms held, in a cell of 1.21 nm² by 25 Å, with a dipole correction. Its k-mesh is 2×2 shifted for structures and 3×3 shifted for energies, which are extrapolated from a Gaussian smearing of 0.2 eV. Each energy had a search for lower electronic states. rev-vdW-DF2's also tested for a magnet, and the other methods have spin only where it found one. Wavenumbers are with the slab held still, so by the reduced mass the stretch of a bond to one of its atoms is too low, by up to about half where that atom is much the lighter. Reactants and products are each at their lowest found, and apart, from runs that aren't among those timed here. Atoms count as bonded within 1.22 times the sum of their covalent radii plus 0.1 Å, and hollows of different stacking aren't told apart.", "search": "The learned potential PET-MAD began 18 scans and 40 guesses with the bonds half made, and refined the lowest, which it also tried at 24 other places. Another learned potential climbed from 32 copies of the lowest tops. DFT tried 3 of the lowest paths, and a lower one may exist. Moves between sites and conformers are taken to be faster than the step. One calculator jumped between all these structures, which is the likely cause of any warning on its trajectory's energy.", "known_errors": ["Against 15 barriers of small molecules on Ru, Rh, Ir and NiAl, derived from measurements (three are those of functionals that match molecular beams, one of them RPBE), the mean absolute error was 0.41 eV (46% of the mean size) in rev-vdW-DF2, 0.50 (55%) in r²SCAN+rVV10, 0.35 (39%) in optB88-vdW and 0.16 (18%) in RPBE. On average rev-vdW-DF2 put the 7 from the gas 0.56 eV (77%) too low, the 5 splittings on the surface 0.29 eV (31%) too low and the 3 recombinations 0.28 eV (22%) too high. In rev-vdW-DF2, 29 differences between them of over 0.2 eV (0.87 on average) were 58% off, and 86% had the right sign. So rev-vdW-DF2 missed our pass mark (0.2 eV and 25%, with differences under 50% off and 85% right in sign). RPBE met it. Trends between faces are barely tested. No measured case had a halogen, a precursor or a large ligand, or was on Mo or a silicide.", "A random 162 steps were searched again on PET-MAD alone, about three times as hard and from another seed. In rev-vdW-DF2 its top was over 0.1 eV lower (about 14% of a typical barrier) in 24, and that much higher in 11. Only 10 of the lower ones were converged saddles that lead to the products, and those were at most 0.5 eV lower.", "As a test of the program alone, VASP made r²SCAN+rVV10 single points on the same structures for 1099 steps of smaller fragments without spin. Its barriers differed from our DFT code's by a mean 0.004 eV (0.6% of their mean size), and by at most 0.03."], "outcome": "The top is a saddle that was converged on DFT's forces, with a negative curvature along its mode. DFT relaxations from its two sides gave the structures before and after it. Those could stop at 0.05 eV/Å, so either may be a shelf and no true minimum.", "top_above_the_reactants_eV": {"rev-vdW-DF2": 0.59, "r²SCAN+rVV10": 0.76, "optB88-vdW": 0.55, "RPBE": 0.68, "range": "0.21 eV, 33% of their mean size (0.21 eV without RPBE)"}, "reaction_energy_eV": {"rev-vdW-DF2": 0.46, "r²SCAN+rVV10": 0.64, "optB88-vdW": 0.4, "RPBE": 0.51, "range": "0.24 eV, 48% of their mean size (0.24 eV without RPBE)", "signs": "agree"}, "rates": {"about": "By transition-state theory, at kT/h over the highest in free energy of the top and the two sides, with no tunnelling, diffusion or count of equivalent paths. Where two fragments meet, a constant is per site, and is to be multiplied by both coverages. The adsorbate's atoms vibrate harmonically on a rigid slab, with imaginary modes and those under 50 cm⁻¹ raised to that, which understates the entropy of what is loosely bound.", "°C": [200, 300, 400], "forward": {"rev-vdW-DF2_zero_point_change_to_the_top_eV": -0.14, "rev-vdW-DF2_prefactor_over_the_top_at_300_°C_per_s": "4.2e+11", "log10_rate_constant_per_s": {"rev-vdW-DF2": [6.8, 7.6, 8.2], "r²SCAN+rVV10": [5.0, 6.1, 6.9], "optB88-vdW": [7.2, 8.0, 8.5], "RPBE": [5.8, 6.8, 7.5], "range": [2.2, 1.9, 1.6], "range_without_RPBE": [2.2, 1.9, 1.6]}}, "backward": {"rev-vdW-DF2_zero_point_change_to_the_top_eV": -0.01, "rev-vdW-DF2_prefactor_over_the_top_at_300_°C_per_s": "1.6e+12", "log10_rate_constant_per_s": {"rev-vdW-DF2": [10.9, 11.1, 11.3], "r²SCAN+rVV10": [10.9, 11.2, 11.3], "optB88-vdW": [10.7, 10.9, 11.1], "RPBE": [10.4, 10.7, 11.0], "range": [0.5, 0.5, 0.3], "range_without_RPBE": [0.2, 0.3, 0.2]}}}, "in_rev-vdW-DF2": {"apart": {"H2O*": "O to 1 Co", "I*": "I to 1 Co and 1 Si", "HI*": "I to 1 Co", "OH*": "O to 2 Si"}, "along_the_path": {"before": {"eV_against_the_top_on_the_structures_mesh": -0.35, "parting_O1–H3_Å": 1.02, "forming_H3–I4_Å": 2.32, "bonded": "O to 1 Si; I to 1 Co"}, "top": {"eV_against_the_top_on_the_structures_mesh": 0.0, "parting_O1–H3_Å": 1.87, "forming_H3–I4_Å": 1.67, "bonded": "O to 1 Si; I to 1 Co"}, "after": {"eV_against_the_top_on_the_structures_mesh": -0.15, "parting_O1–H3_Å": 3.68, "forming_H3–I4_Å": 1.65, "bonded": "O to 2 Si; I to 1 Co"}}, "at_the_top": {"bonds_to_the_slab_Å": {"O1–Si(s)": [1.75], "I4–Co(s)": [2.67]}, "own_bonds_Å": {"O1–H2": 0.98, "H3–I4": 1.67}, "bader_charge_e": -0.66, "bader_charges_e": {"O1": -1.35, "H2": 0.56, "H3": 0.06, "I4": 0.07}, "work_function_eV": {"clean": 5.09, "with_it": 4.66}, "d_band_centre_of_the_bonded_atoms_when_clean_eV": -1.17, "largest_move_of_a_slab_atom_Å": 0.19, "wavenumbers_cm-1": "77i 34 52 82 146 346 364 492 510 820 1875 3567", "structure_Å": "O1 0.00 0.00 1.49; H2 0.39 -0.86 1.76; H3 -1.22 0.67 2.75; I4 -2.76 1.30 2.76; Si(s) -0.90 -0.15 -0.01; Co(s) -2.78 1.27 0.09"}}, "run_times": ["a search for a fragment's poses with the learned potential PET-MAD (93 atoms): 227 s on 16 vCPUs (AMD EPYC).", "a search for a step's saddles with the learned potential PET-MAD (94 atoms): 1,770 s on 16 vCPUs (AMD EPYC).", "rev-vdW-DF2 search for a saddle and its ends in our DFT code, with the learned potential PET-MAD choosing the steps, 2 runs (94 atoms): 677 to 1,903 s each on 16 vCPUs (AMD EPYC).", "rev-vdW-DF2 relaxation of a slab in our DFT code (90 atoms): 25 s on 16 vCPUs (AMD EPYC).", "rev-vdW-DF2 single point on a slab in our DFT code, with a search for lower electronic states, 3 runs (90 to 94 atoms): 59 to 522 s each on 16 vCPUs (AMD EPYC, Intel Xeon).", "r²SCAN+rVV10 single point on a slab in our DFT code, with a search for lower electronic states, 2 runs (90 to 94 atoms): 128 to 132 s each on 16 vCPUs (AMD EPYC).", "optB88-vdW single point on a slab in our DFT code, with a search for lower electronic states, 2 runs (90 to 94 atoms): 102 to 154 s each on 16 vCPUs (Intel Xeon).", "RPBE single point on a slab in our DFT code, with a search for lower electronic states, 2 runs (90 to 94 atoms): 38 to 45 s each on 16 vCPUs (AMD EPYC).", "searches for saddles and their ends with a learned potential, and not DFT (94 atoms): 34 s on one shared H100.", "rev-vdW-DF2 force constants of an adsorbate by finite differences in our DFT code (94 atoms): 1,083 s on 16 vCPUs (Intel Xeon)."]}